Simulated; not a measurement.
{"molecule": "TaHCl", "what": "The cross section and rate for the ionisation of chlorohydridotantalum by electrons, with its polarisability, in the gas", "formula": "HClTa", "about": "Each species is calculated as one molecule in vacuum, in its lowest form found. Molecules are chosen to fill series, and some have never been made.", "series": ["The ions of MHCl, in the gas", "The ions of TaClX, in the gas", "The ions of TaHX, in the gas", "The ions of TaHₙCl, in the gas", "The ions of TaH₂₋ₙClₙ, in the gas", "The ions of TaHClₙ, in the gas"], "method": {"structure": "The lowest form found of the neutral, a quartet, from starts that the learned potential OrbMol-v2 proposed. It was relaxed in ωB97X-D3(BJ), in PySCF.", "cross_section": "The binary-encounter-Bethe (BEB) model of Kim and Rudd (Phys. Rev. A 50, 3954), a formula with no fitted constant, on the binding and kinetic energies of Hartree–Fock orbitals from PySCF 2.15.1. Those are in def2-TZVP. The level with the largest share (76%) of the orbital that ωB97X-D3(BJ)'s ion lacks is moved to ωB97M-V's vertical ionisation energy, as is any that lies above that, and the others keep Hartree–Fock's energies, which are often too deep. The rates depend strongly on those levels, so they're rougher than the peak. It's the total over all the ions that a collision gives, but leaves out excitation followed by autoionisation. Orbitals of like energies are listed together. Atoms beyond Ne have that basis uncontracted, and SBKJC core potentials, after Huo and Kim (Chem. Phys. Lett. 319, 576). Ionisation from those cores is left out.", "on_G₀W₀'s_levels": "The same sum, on ωB97X-D3(BJ)'s orbitals in that basis, with their binding energies from PySCF's G₀W₀ (density-fitted, by analytic continuation), and with no level moved. Each estimates a band of the photoelectron spectrum, without spin–orbit coupling, though beyond about 20 eV a real band often breaks up into satellites. Levels that DFT puts deeper than 40 eV only keep DFT's energies, and are marked so. A level's make-up is Löwdin's, in the free atoms' orbitals. Each spin has levels of its own, which only roughly stand for the ion's multiplets.", "dipole_and_polarisability": "ωB97M-V without its VV10 term, in PySCF, with all electrons in x2c-TZVPPall and diffuse functions. The polarisability is the electronic part alone, from the dipole in small static fields."}, "checks_against_measurements": ["On 1 measured peak cross section of a transition metal's compound, BEB on Hartree–Fock's levels is off by 0.30 Å² (2.0%), but that is too few to judge. BEB on G₀W₀'s levels is off by 9.7%.", "The rates, and the cross sections away from the peak, aren't checked.", "On 23 measured first photoelectron bands of transition metals' compounds (mostly closed shells), G₀W₀ is off by a mean of 0.25 eV (2.6%) and at most 0.7 eV, which passes the limit of 5% that was set beforehand. Their deeper levels aren't checked.", "On 16 measured polarisabilities (of hydrides, halides, three metallocenes and OsO4), ωB97M-V is off by a mean of 0.31 Å³ (3.6%), which passes the limit of 6% that was set beforehand, as do its trends. It had no case like this one, so this counts as unchecked."], "doubts": ["Some of these results are doubtful; see the notes after them."], "vertical_ionisation_energy_eV": {"ωB97M-V": 7.73, "PBE0-D3(BJ)": 7.8, "r²SCAN-D4": 7.77, "B2GP-PLYP-D3(BJ)": 7.68, "CCSD(T)": 7.74}, "Hartree–Fock_orbitals_[binding_eV,kinetic_eV,electrons]": [[8.8, 30.3, 1, "moved to the ionisation energy"], [9.2, 38.4, 1], [9.3, 31.3, 1], [11.6, 18.5, 2], [12.8, 22.2, 3], [13.0, 22.6, 1], [14.3, 24.2, 2], [29.0, 15.7, 2], [46.8, 47.6, 2], [48.5, 46.1, 1], [50.8, 45.7, 3], [86.7, 36.1, 1], [89.0, 35.4, 1]], "BEB_cross_section_Å²": {"8 eV": 0.0326, "10 eV": 0.407, "12 eV": 1.0, "15 eV": 2.46, "20 eV": 4.82, "30 eV": 7.4, "50 eV": 9.01, "70 eV": 9.13, "100 eV": 8.6, "200 eV": 6.56, "500 eV": 3.75, "1000 eV": 2.25}, "its_peak": {"eV": 62, "Å²": 9.16}, "BEB_rate_coefficient_for_Maxwellian_electrons_m³_per_s": {"kT = 2 eV": {"value": 5.6e-16, "with_the_methods'_highest_and_lowest_ionisation_energies": [5.5e-16, 5.7e-16]}, "kT = 3 eV": {"value": 3.5e-15, "with_the_methods'_highest_and_lowest_ionisation_energies": [3.5e-15, 3.6e-15]}, "kT = 5 eV": {"value": 1.8e-14, "with_the_methods'_highest_and_lowest_ionisation_energies": [1.8e-14, 1.9e-14]}, "kT = 10 eV": {"value": 7.9e-14, "with_the_methods'_highest_and_lowest_ionisation_energies": [7.9e-14, 8e-14]}}, "on_G₀W₀'s_levels": {"G₀W₀_levels_[binding_eV,kinetic_eV,electrons,make-up]": [[7.7, 37.2, 2, "93% Ta 5d"], [8.6, 25.4, 1, "52% Ta 5d, 44% Ta 6s"], [10.9, 18.7, 1, "59% H 1s"], [11.1, 19.4, 1, "54% H 1s, 22% Cl 3p"], [12.3, 22.7, 4, "87% Cl 3p"], [13.5, 24.4, 2, "74% Cl 3p"], [24.7, 15.8, 2, "90% Cl 3s"], [43.5, 47.2, 2, "100% Ta 5p", "DFT's"], [45.2, 46.1, 3, "99% Ta 5p", "DFT's"], [45.7, 46.1, 1, "98% Ta 5p", "DFT's"], [79.1, 36.4, 2, "99% Ta 5s", "DFT's"]], "BEB_cross_section_Å²": {"8 eV": 0.063, "10 eV": 0.681, "12 eV": 1.45, "15 eV": 3.24, "20 eV": 5.76, "30 eV": 8.51, "50 eV": 10.1, "70 eV": 10.2, "100 eV": 9.54, "200 eV": 7.21, "500 eV": 4.09, "1000 eV": 2.45}, "its_peak": {"eV": 60, "Å²": 10.3}, "BEB_rate_coefficient_for_Maxwellian_electrons_m³_per_s": {"kT = 2 eV": 8.2e-16, "kT = 3 eV": 4.7e-15, "kT = 5 eV": 2.3e-14, "kT = 10 eV": 9.4e-14}, "agreement": "Its first level, at 7.69 eV, is 2% below ωB97M-V's vertical ionisation energy without its spin–orbit shift. Its peak is 12% above that on Hartree–Fock's levels, and its rate at kT = 3 eV is 35% above theirs."}, "in_ωB97M-V": {"dipole_moment_D": 1.73, "mean_polarisability_Å³": 10.4}, "atoms_in_ωB97X-D3(BJ)_Å": "Ta 0.000 0.000 0.000; H -0.677 0.338 1.645; Cl 1.068 -1.796 -0.933", "notes_on_the_results": {"doubts": ["The doublet of TaHCl lies too close to its quartet to be sure of its spin."]}, "run_times": ["ωB97X-D3(BJ) relaxations of a neutral species, with its vibrations, and its single points in four functionals and with spin–orbit coupling, and its ions at that structure, its Hartree–Fock orbitals and its dipole in small fields, in PySCF (3 atoms): 667 s on 4 vCPUs (AMD EPYC).", "ωB97X-D3(BJ) single points of a neutral and its cation, with the neutral's Hartree–Fock orbitals and G0W0 levels, in PySCF (3 atoms): 23 s on 4 vCPUs (AMD EPYC)."]}